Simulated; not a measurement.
{"formula": "WMo", "space_group": "Fd-3m", "property": "plasma frequency and Fermi velocity", "method": {"name": "r²SCAN", "program": "The DFT code and BoltzTraP2 26.3.1", "known_error": "In our tests on 28 metals, its plasma frequencies missed the measured ones by 13% in the median and were mostly too high, most of all in the magnets Fe and FeSn, at 1.7 and 2.6 times the measured."}, "notes": ["BoltzTraP2 interpolated the bands from 1771 irreducible k-points. The sums over the Fermi surface are at 300 K, without spin–orbit coupling. The plasma frequency is Drude's, unscreened. All electrons are taken to have one mean free path λ, which isn't calculated. Correlations that make electrons heavier are left out."], "values": {"plasma_frequency_eV": 7.51, "rms_fermi_velocity_1e5_m_per_s": 9.0, "resistivity_times_mean_free_path_1e-16_ohm_m2": 8.47}, "structure": {"origin_choice": 2, "cell": {"a": 6.32}, "sites": [["W", "8a", 0.125, 0.125, 0.125], ["Mo", "8b", 0.375, 0.375, 0.375]], "relaxed_in": "r²SCAN", "starting_structure": "an ordered model of a disordered alloy, made by putting other elements into a structure from the Materials Project or the Crystallography Open Database and relaxing it with the learned potential PET-OMat"}, "ground_state": {"method": "r²SCAN", "program": "dft", "energy_above_hull_meV_per_atom": 7, "magnetic_order": "none"}, "notes_on_the_results": {"notes": ["The remaining notes are on the crystal's structure and ground state.", "The crystal lies 7 meV per atom above another structure of this formula, one from OQMD in space group Pm-3m."]}, "run_times": {"this_property": ["r²SCAN single point with band energies, 8 runs (4 atoms, 9×9×9 k-mesh): from 5 s (bands at 56 k-points) to 9 s (bands at 680 k-points) on 4 vCPUs (AMD EPYC), summing to 54 s.", "r²SCAN single point with band energies (4 atoms, 9×9×9 k-mesh, bands at 1,771 k-points): 7 s on 16 vCPUs (AMD EPYC).", "BoltzTraP2, band interpolation and Boltzmann transport, 5 runs (4 atoms, 5 bands): from 9 s (120 irreducible k-points) to 52 s (1,771 irreducible k-points) on 4 vCPUs (AMD EPYC), summing to 1.7 min.", "Together these used 12 vCPU-minutes."]}}